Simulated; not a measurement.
{"series": "Core levels after a step on bare Mo(110): WL₆ dissociates at its bond to L", "what_changes": "the ligand L", "about": "These values are gathered from the members' own records, and the series may have further members that aren't given here. A pair of members is compared in the methods that have both. The methods disagree on it if two put it in opposite orders, each by more than any stated margin, and it's otherwise too close to tell if one is within that margin. Signs are counted likewise. A percentage is null where the mean size is within the margin. Agreement between methods doesn't show that they're right.", "quantities": [{"quantity": "W 4f7/2 binding energy from the Fermi level, in eV", "methods_and_checks": ["Plane-wave PAW DFT in VASP 6.6.1, as the difference of total energies with and without a core hole, corrected on a surface for the hole's periodic images. Each functional takes the same structure, which r²SCAN+rVV10 in our DFT code relaxed, mostly from a learned potential's proposal. Each element's binding energies are tied to one measured line, so the functionals' agreement on their size shows little, and it's their changes between members that test them. The runs have a frozen core, and on our test molecules r²SCAN's 2p shifts of Al, Si, P and S were on average 6 to 7% larger than all-electron PySCF's, by up to 0.6 eV, and some metals' were off by as large a share or more. A small shift whose initial- and final-state parts nearly cancel can be off by a larger one. A member with unlike atoms of an element gives the sort that its note names. Unless the quantity names an element, that atom can be of another element from one member to the next, as the one that binds comes first. Outside metals each face has its own zero, its vacuum level, so a change of binding energy between faces includes that of their potentials, and spectra wouldn't show it as it stands. Members can differ in their site and coverage, and their own records have the known errors."], "members": [{"member": "CO", "note": "4f7/2 of W in C5O5W, bonded to 5 C, and to 2 Mo of the surface; its sort is unchecked against measurements", "r²SCAN": 31.19, "RPBE": 31.21, "PBEsol": 31.18}, {"member": "F", "note": "4f7/2 of W in F5W, bonded to 5 F, and to 2 Mo of the surface; its own record has a doubt; its sort is unchecked against measurements", "r²SCAN": 32.88, "RPBE": 32.81, "PBEsol": 32.78}], "agreement": {"margin": 0.1, "all methods": {"on_each_member's_sign": {"agree": 2, "disagree": 0}, "on_each_pair's_order": {"agree": 1, "disagree": 0}}, "RPBE against r²SCAN": {"on_each_member's_sign": {"agree": 2, "disagree": 0}, "on_each_pair's_order": {"agree": 1, "disagree": 0}, "mean_difference": -0.025, "mean_absolute_difference_as_percent_of_the_mean_size": 0.1, "mean_absolute_difference_in_changes_between_members_as_percent_of_their_mean_size": 5.3}, "PBEsol against r²SCAN": {"on_each_member's_sign": {"agree": 2, "disagree": 0}, "on_each_pair's_order": {"agree": 1, "disagree": 0}, "mean_difference": -0.055, "mean_absolute_difference_as_percent_of_the_mean_size": 0.2, "mean_absolute_difference_in_changes_between_members_as_percent_of_their_mean_size": 5.3}}}, {"quantity": "shift from the substrate's own line, of a surface atom that the species has changed, in eV", "methods_and_checks": ["Plane-wave PAW DFT in VASP 6.6.1, as the difference of total energies with and without a core hole, corrected on a surface for the hole's periodic images. Each functional takes the same structure, which r²SCAN+rVV10 in our DFT code relaxed, mostly from a learned potential's proposal. Each element's binding energies are tied to one measured line, so the functionals' agreement on their size shows little, and it's their changes between members that test them. The runs have a frozen core, and on our test molecules r²SCAN's 2p shifts of Al, Si, P and S were on average 6 to 7% larger than all-electron PySCF's, by up to 0.6 eV, and some metals' were off by as large a share or more. A small shift whose initial- and final-state parts nearly cancel can be off by a larger one. A member with unlike atoms of an element gives the sort that its note names. Unless the quantity names an element, that atom can be of another element from one member to the next, as the one that binds comes first. Outside metals each face has its own zero, its vacuum level, so a change of binding energy between faces includes that of their potentials, and spectra wouldn't show it as it stands. Members can differ in their site and coverage, and their own records have the known errors."], "members": [{"member": "CO", "note": "3d5/2 of surface Mo bonded to 10 Mo, and to C and O of the species; its sort is unchecked against measurements", "r²SCAN": -0.06, "RPBE": -0.09, "PBEsol": -0.08}, {"member": "F", "note": "3d5/2 of surface Mo bonded to 10 Mo, and to F of the species; its own record has a doubt; its sort is unchecked against measurements", "r²SCAN": -0.12, "RPBE": -0.13, "PBEsol": -0.12}], "agreement": {"margin": 0.1, "all methods": {"on_each_member's_sign": {"agree": 1, "disagree": 0, "too_close_to_tell": 1}, "on_each_pair's_order": {"agree": 0, "disagree": 0, "too_close_to_tell": 1}}, "RPBE against r²SCAN": {"on_each_member's_sign": {"agree": 1, "disagree": 0, "too_close_to_tell": 1}, "on_each_pair's_order": {"agree": 0, "disagree": 0, "too_close_to_tell": 1}, "mean_difference": -0.02, "mean_absolute_difference_as_percent_of_the_mean_size": null, "mean_absolute_difference_in_changes_between_members_as_percent_of_their_mean_size": null}, "PBEsol against r²SCAN": {"on_each_member's_sign": {"agree": 1, "disagree": 0, "too_close_to_tell": 1}, "on_each_pair's_order": {"agree": 0, "disagree": 0, "too_close_to_tell": 1}, "mean_difference": -0.01, "mean_absolute_difference_as_percent_of_the_mean_size": null, "mean_absolute_difference_in_changes_between_members_as_percent_of_their_mean_size": null}}}]}